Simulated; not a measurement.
{"formula": "Cs2YCd3F12", "space_group": "R-3m", "property": "relaxed structure and formation energy", "method": {"name": "r²SCAN", "program": "dft", "known_error": "On oxides and halides in our tests, it missed measured formation enthalpies by 0.07 eV per atom and volumes by 1% on average. Its competing phases and elements may have used any of our builds. Put on one zero, their energies agreed within 0.13 meV per atom in nine of ten, but about one magnetic run in fifty ended in another state."}, "notes": ["A learned potential took the relaxation's first steps, and DFT finished it. No distortion of lower symmetry was looked for, except any that an order of spins or orbitals brings, so the crystal may be unstable against one.", "The hull is built from a list of measured and predicted phases of these elements, in the same method. Most of those were relaxed by a learned potential and then loosely by DFT, which in a few left the potential's cell as it was.", "In our tests the cohesive energies of 22 transition metals missed by 0.4 eV per atom on average, and a compound carries its elements' errors in proportion.", "The states at the Fermi level are averaged over about 0.1 eV.", "A label such as F1 counts that element's sites, in the structure's order.", "The formation energy is relative to bcc Cs, hcp Y (ferromagnetic in r²SCAN, unlike the real metal; the moments lower that metal by about 40 meV per Y atom), hcp Cd and F₂ molecules.", "Our list of phases has no other structure of this formula, so none was compared."], "caution": "Some of these results are doubtful; see the notes after them.", "values": {"formation_energy_eV_per_atom": -2.861, "energy_above_hull_meV_per_atom": 76, "cohesive_energy_eV_per_atom": 3.93, "band_gap_eV": 0.0, "states_at_fermi_level_per_eV_per_atom": 0.26, "unenhanced_sommerfeld_coefficient_mJ_per_K2_per_mol_of_atoms": 0.61, "density_g_per_cm3": 4.21, "volume_Å3_per_atom": 20.14, "magnetic_order": "none", "dimensions_of_bonding": 3, "is_polar": false, "nearest_neighbours_Å": {"Cd–F": 2.14, "Y–F": 2.17, "Cs–F": 3.26}, "neighbours": {"Cs": "9 F (3 at 3.26, 3 at 3.57 and 3 at 3.79 Å) [6 more F at 3.98 Å]", "Y": "6 F at 2.17 Å [YF₆ octahedron, angles 86 to 94°]", "Cd": "6 F (4 at 2.14 and 2 at 2.22 Å) [CdF₆ octahedron, angles 83 to 97°]", "F1": "1 Y at 2.17 Å, 1 Cd at 2.22 Å and 1 Cs at 3.57 Å", "F2": "2 Cd at 2.14 Å (135° apart) and 2 Cs at 3.26 and 3.79 Å"}, "shortest_distances_of_other_pairs_Å": {"Cd–Cd": 3.95}, "lowest_mixture_of_other_formulas": [{"formula": "CsCdF3", "space_group": "Pm-3m", "share_of_atoms": 0.324, "formation_energy_eV_per_atom": -2.729, "structure_is_from": "the Materials Project"}, {"formula": "CdF2", "space_group": "Fm-3m", "share_of_atoms": 0.306, "formation_energy_eV_per_atom": -2.495, "structure_is_from": "the Materials Project"}, {"formula": "CsY3F10", "space_group": "P6_3mc", "share_of_atoms": 0.259, "formation_energy_eV_per_atom": -4.297, "structure_is_by_analogy": true}, {"formula": "CsF3", "space_group": "R-3m", "share_of_atoms": 0.111, "formation_energy_eV_per_atom": -1.58, "structure_is_from": "our own calculations"}], "energy_above_that_mixture_meV_per_atom": 76}, "structure": {"cell": {"a": 7.904, "c": 20.096}, "sites": [["Cs", "6c", 0, 0, 0.3886], ["Y", "3a", 0, 0, 0], ["Cd", "9d", 0.5, 0, 0.5], ["F", "18h", 0.1333, 0.8667, 0.9416], ["F", "18h", 0.1358, 0.8642, 0.1871]], "relaxed_in": "r²SCAN", "before_relaxation": {"source": "a calculated one from the Alexandria database", "space_group": "R-3m", "cell": {"a": 8.034, "c": 20.384}, "sites": [["Cs", "6c", 0, 0, 0.3848], ["Y", "3a", 0, 0, 0], ["Cd", "9d", 0.5, 0, 0.5], ["F", "18h", 0.1322, 0.8678, 0.9416], ["F", "18h", 0.1359, 0.8641, 0.1892]]}}, "notes_on_the_results": {"notes": ["Through its 6 F, Y shares corners with 6 Cd. Through its 6 F, Cd shares corners with 2 Y and 4 Cd (Cd–F–Cd 135°). That count leaves out Cs.", "Weak moments appear on a coarse mesh of k-points, but the finest leaves only a net 0.41 μB in its cell of 18 atoms, which counts as a trace.", "Its Fermi level lies about 0.4 eV below a gap of about 4.9 eV, with 1 hole between them for every 18 atoms.", "By the formula's charges, its anions' p bands have holes, which r²SCAN tends to spread too far. A real crystal would probably trap those, on single anions or between two, and so have a gap."]}, "run_times": {"relaxation_and_ground_state": ["The learned potential PET-MAD, first guess at the structure, which DFT may not use (18 atoms): 10 s on 4 vCPUs (AMD EPYC).", "r²SCAN single point, 2 runs (18 atoms): 18 s (3×3×3 k-mesh, spin-polarised) and 18 s (108 k-points, light settings) on 4 vCPUs (Intel Xeon).", "r²SCAN single point, 4 runs (18 atoms): from 7 s (108 k-points, spin-polarised, light settings) to 24 s (320 k-points, spin-polarised) on 16 vCPUs (Intel Xeon), summing to 59 s.", "r²SCAN relaxation (18 atoms, 5×5×5 k-mesh, spin-polarised, 7 steps): 22 s on 16 vCPUs (Intel Xeon).", "r²SCAN single point with band energies (18 atoms, 5×5×5 k-mesh, bands at 90 k-points): 20 s on 16 vCPUs (Intel Xeon).", "Together these used 30 vCPU-minutes."]}}